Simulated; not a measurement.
{"formula": "Rb2AgAsS4", "space_group": "P-1", "property": "band gap under pressure", "method": {"name": "r²SCAN+rVV10, from cells of slightly less and more volume with the shape and atoms relaxed, at 0 K", "program": "dft", "known_error": "In our tests of r²SCAN on nine mostly stiff crystals without moments, the gap's dE/d ln V was on average 1.0 eV from the measured one and its dE/dP 7 meV per GPa, though a soft crystal's error per GPa can be many times that."}, "notes": ["The remaining notes are on the crystal's structure and ground state.", "r²SCAN+rVV10 puts Cu's and Ag's filled d levels too high, so such a compound's gap is typically 0.6 to 1.1 eV too narrow, and can close."], "caution": "Some of these results are doubtful; see the notes after them.", "structure": {"cell": {"a": 6.708, "b": 6.953, "c": 10.945, "alpha": 94.98, "beta": 108.74, "gamma": 111.09}, "sites": [["Rb", "2i", 0.0578, 0.0174, 0.306], ["Rb", "2i", 0.3472, 0.7324, 0.1023], ["Ag", "2i", 0.3017, 0.5985, 0.4159], ["As", "2i", 0.3629, 0.6442, 0.7357], ["S", "2i", 0.055, 0.5637, 0.785], ["S", "2i", 0.3295, 0.224, 0.086], ["S", "2i", 0.3311, 0.3549, 0.6188], ["S", "2i", 0.3759, 0.877, 0.614]], "relaxed_in": "r²SCAN+rVV10", "starting_structure": "a calculated one from the Open Quantum Materials Database"}, "values": {"gap_slope_with_pressure_meV_per_GPa": null, "gap_slope_with_log_volume_eV": null, "least_direct_gap_slope_with_log_volume_eV": -0.47, "hydrostatic_bulk_modulus_GPa": 20.4}, "ground_state": {"method": "r²SCAN+rVV10", "program": "dft", "energy_above_hull_meV_per_atom": 0, "band_gap_eV": 1.88, "magnetic_order": "none"}, "notes_on_the_results": {"notes": ["With 2% less and more volume (steps of 0.02 in ln V), and the shape and atoms relaxed, the pressure changes by +0.43 and −0.38 GPa, which is a bulk modulus of 20.4 GPa. Each 1% of volume changes a by 0.29%, b by 0.30% and c by 0.28%, and the angles too.", "The r²SCAN+rVV10 gap changes by −1 meV when squeezed and by −8 meV when stretched. Those make no single slope, as the top of the valence bands moves to another k-point when squeezed. The squeezed side alone gives a dE/d ln V of 0.05 eV and the stretched side −0.42, and neither counts as a result.", "The least direct gap changes by +9 meV when squeezed and by −9 meV when stretched, so its dE/d ln V is −0.47 eV and its dE/dP is 23.0 meV per GPa.", "A slope of under 1 eV in the volume is within the method's error, so even its sign is unsure."]}, "run_times": {"this_property": ["r²SCAN+rVV10 relaxation in a fixed cell, 11 runs (16 atoms, 90 k-points): from 13 s (1 step) to 65 s (6 steps) on 16 vCPUs (AMD EPYC), summing to 6.6 min.", "r²SCAN+rVV10 single point with band energies, 3 runs (16 atoms, 24 k-points, bands at 77 k-points): 13 to 16 s each on 16 vCPUs (AMD EPYC), summing to 43 s.", "Together these used 2.0 vCPU-hours."]}}